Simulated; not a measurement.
{"material": "Zn0.67Mg0.33O with Si on 2.08% of the cation sites and compensating vacancies on 2.08% of the cation sites, stress-free", "series": ["Zn0.67Mg0.33O with 1 X on cation sites and 1 cation vacancy, in a cell of 48 formula units, stress-free: the element X changes", "Zn0.67Mg0.33O with n Si on cation sites and n cation vacancies, in a cell of 48 formula units, stress-free: the number n changes"], "method": "Plane-wave PAW DFT in our DFT code, with static nuclei, in a neutral periodic cell of 48 formula units, Zn30Mg16SiO48. Structures were searched with the learned potential PET-MAD, which also proposed the steps, and relaxed on r²SCAN+rVV10's forces at the k-point (¼, ¼, ¼). Values in r²SCAN, PBEsol and LDA are each relaxed again in that functional, on its own lattice, and HSE06's are single points on the r²SCAN+rVV10 structures. Energies, gaps and charges are taken on four k-points that include Γ, after a search for lower electronic states, which also tries spin in the main method, and in the others if the gap is narrow. A gap is between the last filled and the first empty level there, a defect's included. The smooth cutoff is centred at 570 eV, or 510 eV in HSE06. The cell's size and c/a are free, and it keeps its hexagonal or cubic shape. The cations are in one fixed quasi-random arrangement. Coordinations are Hoppe's effective ones, with their weighted bond lengths. PET-MAD tried each compensating vacancy or guest anion on each site in turn, separately in each stress-free phase. The layered structure is the wurtzite's own cell, relaxed with each column's mean buckling held at zero, so it needn't be a minimum. Rock salt and zinc blende have a quasi-random arrangement of their own. Two cells' levels are lined up by the mean electrostatic potential at their O atoms. There is no vibrational, surface or interface energy.", "known_errors": ["The checks against measurements give mean differences, for r²SCAN+rVV10 unless another method is named. Our marks were set beforehand. A value's is in brackets, and changes between compositions or stresses have to be within 50% of their size, with 80% going the right way.", "The lattice constant a, against AlScN and GaScN films: 0.8% off on 13 values (mark 1%); the changes are 31% off; 9 of 9 go the right way. This met our marks.", "The ratio c/a, against AlScN, AlBN, GaScN and ZnMgO films: 0.9% off on 20 values (mark 1.5%); the changes are 33% off; 12 of 12 go the right way. This met our marks.", "The HSE06 gap, against AlScN, AlBN, AlYN and ZnMgO films: 12% off on 13 values (mark 10%); the changes are 39% off; 7 of 8 go the right way. This missed our marks.", "The dopant's share past which rock salt is lower than wurtzite, against where it first appears in films: 33% off on 4 values (mark 25%). This missed our marks. It's 49% against 35 to 40% in AlScN, 37% against 58% in ZnMgO, and 19% against 30% in AlCrN.", "Other dopants weren't checked, nor the effects of vacancies or strain.", "VASP's r²SCAN+rVV10 differs by 1% on 7 energies (of 339 meV per formula unit on average).", "In undoped crystals, on 33 energies (of 350 meV per formula unit on average), the differences from the RPA are 3% for r²SCAN+rVV10, 5% for r²SCAN, 9% for PBEsol, 6% for LDA and 4% for HSE06.", "A doped cell's stress-free phases are searched twice, the second time harder. So a lower form may remain.", "Another quasi-random arrangement of the dopants changed 36 energies between phases by 5% on average, and 27 meV per formula unit at most."], "energy_over_the_wurtzite_phase_meV_per_formula_unit": {"layered hexagonal (held flat)": {"r²SCAN+rVV10": 32.3, "r²SCAN": 43.7, "PBEsol": 43.0, "LDA": 35.9, "HSE06": 55.8, "methods_agree_on_the_sign": "yes"}, "rock salt": {"r²SCAN+rVV10": -9.9, "r²SCAN": 38.8, "PBEsol": 42.4, "LDA": 16.1, "HSE06": 86.6, "methods_agree_on_the_sign": "no"}, "zinc blende": {"r²SCAN+rVV10": 27.1, "r²SCAN": 27.7, "PBEsol": 24.9, "LDA": 24.0, "HSE06": 31.9, "methods_agree_on_the_sign": "yes"}}, "lowest_of_these": {"r²SCAN+rVV10": "rock salt", "r²SCAN": "wurtzite", "PBEsol": "wurtzite", "LDA": "wurtzite", "HSE06": "wurtzite"}, "changes": {"from": "ZnO with Mg on 33.3% of the cation sites, stress-free", "the layered hexagonal (held flat) phase's energy over the wurtzite phase's, in meV per formula unit": {"r²SCAN+rVV10": -9.9, "r²SCAN": -10.0, "PBEsol": -12.3, "LDA": -14.0, "HSE06": -11.6, "methods_agree_on_the_sign": "yes"}, "the rock salt phase's energy over the wurtzite phase's, in meV per formula unit": {"r²SCAN+rVV10": -25.4, "r²SCAN": -26.2, "PBEsol": -30.5, "LDA": -34.7, "HSE06": -30.0, "methods_agree_on_the_sign": "yes"}, "the zinc blende phase's energy over the wurtzite phase's, in meV per formula unit": {"r²SCAN+rVV10": -1.3, "r²SCAN": -1.1, "PBEsol": 0.3, "LDA": 0.2, "HSE06": -1.7, "methods_agree_on_the_sign": "too close to tell"}, "the wurtzite phase's gap, in eV": {"r²SCAN+rVV10": -0.49, "r²SCAN": -0.51, "PBEsol": -0.48, "LDA": -0.49, "HSE06": -0.59, "methods_agree_on_the_sign": "yes"}, "the wurtzite phase's last filled and first empty levels, in eV": {"HSE06": [0.7, 0.11]}}, "phases": {"wurtzite": {"search": "PET-MAD relaxed 91 starts, of which 85 kept this phase, and r²SCAN+rVV10 refined 4.", "r²SCAN+rVV10": {"a_A": 3.237, "c_A": 5.145, "c_over_a": 1.589, "mean_u": 0.3834, "least_and_most_buckling_of_a_column_A": [0.47, 0.76], "volume_per_cation_site_A3": 23.35, "by_element": {"Zn": {"coordination": 3.9, "bond_A": 1.966, "bader_charge_e": 1.28}, "Mg": {"coordination": 4.0, "bond_A": 1.961, "bader_charge_e": 1.74}, "Si": {"coordination": 4.0, "bond_A": 1.653, "bader_charge_e": 3.3}, "O": {"coordination": 3.8, "bond_A": 1.944, "bader_charge_e": -1.45}}}, "r²SCAN": {"a_A": 3.247, "c_A": 5.163}, "PBEsol": {"a_A": 3.245, "c_A": 5.168}, "LDA": {"a_A": 3.204, "c_A": 5.107}, "gap_eV": {"r²SCAN+rVV10": 1.54, "r²SCAN": 1.56, "PBEsol": 1.0, "LDA": 1.1, "HSE06": 2.75}, "lowest_sites_found": [{"what": "cation vacancy", "bonded_sites": ["O", "O", "O", "O"], "nearest_dopant_A": 3.2}]}, "layered hexagonal (held flat)": {"r²SCAN+rVV10": {"a_A": 3.441, "c_A": 4.313, "c_over_a": 1.253, "mean_u": 0.5, "least_and_most_buckling_of_a_column_A": [0.0, 0.0], "volume_per_cation_site_A3": 22.11, "by_element": {"Zn": {"coordination": 4.5, "bond_A": 2.029, "bader_charge_e": 1.3}, "Mg": {"coordination": 4.8, "bond_A": 2.027, "bader_charge_e": 1.74}, "Si": {"coordination": 4.5, "bond_A": 1.729, "bader_charge_e": 3.3}, "O": {"coordination": 4.4, "bond_A": 2.011, "bader_charge_e": -1.46}}}, "r²SCAN": {"a_A": 3.45, "c_A": 4.326}, "PBEsol": {"a_A": 3.448, "c_A": 4.339}, "LDA": {"a_A": 3.408, "c_A": 4.278}, "gap_eV": {"r²SCAN+rVV10": 1.66, "r²SCAN": 1.71, "PBEsol": 1.15, "LDA": 1.25, "HSE06": 2.92}, "last_filled_and_first_empty_levels'_shifts_from_the_wurtzite_phase_eV": {"HSE06": [-0.05, 0.12]}}, "rock salt": {"search": "PET-MAD relaxed 91 starts, of which 91 kept this phase, and r²SCAN+rVV10 refined 4.", "r²SCAN+rVV10": {"a_A": 4.226, "volume_per_cation_site_A3": 18.87, "by_element": {"Zn": {"coordination": 5.9, "bond_A": 2.12, "bader_charge_e": 1.33}, "Mg": {"coordination": 5.9, "bond_A": 2.097, "bader_charge_e": 1.75}, "Si": {"coordination": 5.8, "bond_A": 1.826, "bader_charge_e": 3.29}, "O": {"coordination": 5.7, "bond_A": 2.099, "bader_charge_e": -1.48}}}, "r²SCAN": {"a_A": 4.238}, "PBEsol": {"a_A": 4.24}, "LDA": {"a_A": 4.188}, "gap_eV": {"r²SCAN+rVV10": 2.33, "r²SCAN": 2.32, "PBEsol": 1.61, "LDA": 1.84, "HSE06": 3.52}, "last_filled_and_first_empty_levels'_shifts_from_the_wurtzite_phase_eV": {"HSE06": [-0.18, 0.59]}, "lowest_sites_found": [{"what": "cation vacancy", "bonded_sites": ["O", "O", "O", "O", "O", "O"], "nearest_dopant_A": 4.2}]}, "zinc blende": {"search": "PET-MAD relaxed 91 starts, of which 91 kept this phase, and r²SCAN+rVV10 refined 8.", "r²SCAN+rVV10": {"a_A": 4.537, "volume_per_cation_site_A3": 23.35, "by_element": {"Zn": {"coordination": 3.9, "bond_A": 1.967, "bader_charge_e": 1.27}, "Mg": {"coordination": 4.0, "bond_A": 1.956, "bader_charge_e": 1.73}, "Si": {"coordination": 4.0, "bond_A": 1.652, "bader_charge_e": 3.29}, "O": {"coordination": 3.8, "bond_A": 1.942, "bader_charge_e": -1.44}}}, "r²SCAN": {"a_A": 4.55}, "PBEsol": {"a_A": 4.55}, "LDA": {"a_A": 4.493}, "gap_eV": {"r²SCAN+rVV10": 1.62, "r²SCAN": 1.64, "PBEsol": 1.08, "LDA": 1.21, "HSE06": 2.76}, "last_filled_and_first_empty_levels'_shifts_from_the_wurtzite_phase_eV": {"HSE06": [-0.18, -0.16]}, "lowest_sites_found": [{"what": "cation vacancy", "bonded_sites": ["O", "O", "O", "O"], "nearest_dopant_A": 3.2}]}}, "r²SCAN+rVV10_structure_of_the_wurtzite_phase": {"cell_A": [[9.712, 0.0, 0.0], [0.0, 11.215, 0.0], [0.0, 0.0, 10.29]], "fractional_positions": {"Zn": "0.9964 0.9998 0.9968; 0.1682 0.2460 0.0011; 0.9953 0.1609 0.2465; 0.9976 0.0009 0.4951; 0.1672 0.2503 0.4995; 0.0003 0.1681 0.7471; 0.1707 0.4162 0.7545; 0.1545 0.9280 0.2550; 0.0002 0.4917 0.5050; 0.0001 0.6686 0.7533; 0.1665 0.9165 0.7502; 0.3337 0.1638 0.2487; 0.5015 0.4157 0.2534; 0.5009 0.2487 0.5000; 0.3379 0.5001 0.0035; 0.4997 0.7543 0.0001; 0.5052 0.9190 0.2506; 0.4993 0.7494 0.5012; 0.5002 0.9170 0.7473; 0.8325 0.2480 0.9991; 0.6696 0.1612 0.2470; 0.6703 0.9983 0.4919; 0.8330 0.2493 0.4984; 0.6669 0.1672 0.7470; 0.8333 0.4171 0.7547; 0.6636 0.5013 0.0019; 0.6680 0.5001 0.5040; 0.8245 0.7535 0.4967; 0.6680 0.6685 0.7549; 0.8343 0.9177 0.7407", "Mg": "0.1722 0.4140 0.2515; 0.0013 0.5020 0.9977; 0.1635 0.7511 0.0006; 0.1633 0.7502 0.4985; 0.3326 0.9996 0.0012; 0.5011 0.2499 0.0013; 0.3334 0.9990 0.4981; 0.3334 0.1651 0.7497; 0.5010 0.4169 0.7496; 0.3346 0.6675 0.2520; 0.3340 0.5007 0.5033; 0.3324 0.6673 0.7539; 0.6695 0.0003 0.9957; 0.8290 0.4181 0.2498; 0.8380 0.7544 0.0032; 0.6684 0.6701 0.2483", "Si": "0.9996 0.6599 0.2504", "O": "0.0034 0.0032 0.1817; 0.1656 0.2513 0.1928; 0.0011 0.1692 0.4401; 0.1682 0.4191 0.4410; 0.0035 0.0020 0.6904; 0.1690 0.2520 0.6917; 0.0002 0.1690 0.9380; 0.1671 0.4177 0.9482; 0.0056 0.5169 0.2008; 0.1412 0.7286 0.1990; 0.0020 0.6620 0.4122; 0.1674 0.9140 0.4420; 0.0021 0.5008 0.6937; 0.1662 0.7477 0.6885; 0.0007 0.6670 0.9439; 0.1681 0.9141 0.9421; 0.3283 0.9943 0.1929; 0.4982 0.2520 0.1919; 0.3332 0.1658 0.4418; 0.5000 0.4179 0.4464; 0.3322 0.9999 0.6890; 0.4981 0.2512 0.6927; 0.3355 0.1656 0.9410; 0.5005 0.4164 0.9405; 0.3335 0.5020 0.1960; 0.4988 0.7492 0.1928; 0.3291 0.6664 0.4419; 0.4987 0.9149 0.4431; 0.3348 0.5019 0.6939; 0.4996 0.7474 0.6936; 0.3302 0.6683 0.9467; 0.4987 0.9181 0.9386; 0.6508 0.0066 0.1794; 0.8344 0.2554 0.1912; 0.6669 0.1680 0.4401; 0.8343 0.4189 0.4393; 0.6652 0.0013 0.6892; 0.8338 0.2534 0.6900; 0.6665 0.1685 0.9384; 0.8350 0.4195 0.9479; 0.6656 0.5024 0.1939; 0.8587 0.7145 0.1928; 0.6653 0.6646 0.4384; 0.8359 0.9149 0.4570; 0.6680 0.5012 0.6955; 0.8350 0.7457 0.6886; 0.6700 0.6702 0.9487; 0.8330 0.9145 0.9338"}}, "run_times": ["one phase's search with PET-MAD, and its r²SCAN+rVV10 relaxations in our DFT code, 6 runs (95 atoms): 161 to 532 s each on 8 vCPUs (AMD EPYC 9755, Intel Xeon, Intel Xeon 6975P-C).", "one route's r²SCAN+rVV10 relaxations and elastic bands in our DFT code, with starts and steps from PET-MAD (95 atoms): 605 s on 8 vCPUs (AMD EPYC 9755).", "r²SCAN+rVV10 single points in our DFT code, with a search for lower electronic states and Bader charges (95 atoms): 797 s on 8 vCPUs (AMD EPYC 9755).", "the phases, bands and saddle relaxed again in r²SCAN, in our DFT code, with steps from PET-MAD (95 atoms): 758 s on 8 vCPUs (AMD EPYC 9755).", "r²SCAN single points in our DFT code, with a search for lower electronic states (95 atoms): 153 s on 8 vCPUs (AMD EPYC 9755).", "the phases, bands and saddle relaxed again in PBEsol, in our DFT code, with steps from PET-MAD (95 atoms): 445 s on 8 vCPUs (AMD EPYC 9755).", "PBEsol single points in our DFT code, with a search for lower electronic states (95 atoms): 143 s on 8 vCPUs (AMD EPYC 9755).", "the phases, bands and saddle relaxed again in LDA, in our DFT code, with steps from PET-MAD (95 atoms): 391 s on 8 vCPUs (AMD EPYC 9755).", "LDA single points in our DFT code, with a search for lower electronic states (95 atoms): 123 s on 8 vCPUs (AMD EPYC 9755).", "HSE06 single points in our DFT code, with a search for lower electronic states (95 atoms): 41 s on one H100."]}